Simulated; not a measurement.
{"material": "amorphous Zn₄₂Sn₃₁Ga₂₂In₅ oxide", "nominal_atomic_percent": {"Ga": 9.0, "In": 2.04, "O": 59.1, "Sn": 12.68, "Zn": 17.18}, "how_its_cells_were_made": "The learned potential PET-MAD-S 1.6 cooled 6 melts of about 99 atoms (starting temperature 3400 to 4000 K) at 76 to 87 K/ps, with its pressure corrected to DFT's, to 45% of their starting temperature, and then to 300 K in a few ps. VASP, in r²SCAN+rVV10 without spin, then relaxed each glass's atoms and volume at 0 K. Springs kept the hot anions from pairing. So fast a quench leaves more disorder than a real glass has, and the composition may really crystallise or unmix.", "cell": "Number 4 of 6. One cell's values scatter about the glass's.", "atoms_in_the_cell": {"Ga": 10, "In": 2, "O": 59, "Sn": 12, "Zn": 17}, "structure": {"method": "A learned potential's quench, last relaxed in r²SCAN+rVV10 by our DFT code.", "cubic_cell_side_angstrom": 10.631, "positions_angstrom": {"Ga": [[3.16, 7.49, 3.07], [2.61, 9.65, 6.45], [2.15, 2.73, 9.2], [7.75, 9.18, 6.71], [0.1, 5.15, 9.37], [10.26, 0.55, 5.78], [9.29, 0.51, 2.38], [5.33, 5.87, 6.16], [3.66, 0.14, 9.28], [1.9, 6.43, 5.6]], "In": [[10.4, 3.92, 6.25], [6.05, 9.53, 1.35]], "O": [[9.44, 4.95, 8.01], [1.44, 6.31, 8.87], [2.61, 5.97, 3.93], [3.33, 5.51, 6.38], [7.3, 5.71, 9.68], [4.2, 10.5, 5.79], [6.58, 1.85, 5.52], [3.89, 2.56, 5.36], [1.22, 8.83, 10.45], [8.95, 3.94, 4.72], [1.31, 3.32, 4.89], [2.69, 9.54, 8.3], [2.93, 8.99, 4.06], [2.55, 1.29, 10.45], [8.24, 2.7, 9.43], [10.33, 7.35, 3.22], [5.17, 5.71, 8.07], [6.45, 7.6, 0.57], [5.77, 4.97, 1.48], [4.32, 9.66, 0.08], [10.16, 5.95, 0.38], [6.03, 2.8, 8.09], [7.76, 1.67, 2.5], [1.67, 3.82, 7.68], [8.12, 9.69, 2.73], [10.47, 1.71, 1.5], [9.41, 9.6, 5.62], [9.81, 8.19, 8.23], [5.0, 7.73, 2.95], [5.65, 2.06, 0.21], [7.07, 5.02, 6.57], [10.13, 1.12, 4.01], [0.28, 9.83, 2.16], [8.06, 0.05, 7.94], [2.96, 3.98, 2.01], [8.98, 8.19, 0.49], [10.21, 1.94, 6.96], [2.12, 7.13, 1.59], [0.39, 3.35, 9.89], [3.37, 4.01, 9.78], [8.2, 4.24, 1.28], [7.08, 8.35, 8.39], [1.74, 8.04, 6.44], [0.14, 5.91, 5.68], [5.03, 7.66, 6.0], [7.91, 6.61, 2.91], [6.88, 9.64, 5.12], [1.49, 0.28, 5.63], [4.99, 2.57, 2.79], [3.97, 6.67, 10.04], [5.31, 0.28, 8.35], [2.37, 1.28, 2.86], [3.16, 1.63, 7.93], [7.39, 10.44, 10.62], [8.12, 7.44, 5.76], [5.52, 4.92, 4.53], [5.3, 10.44, 3.12], [10.13, 0.17, 9.77], [0.09, 4.27, 2.51]], "Sn": [[6.58, 3.08, 1.66], [8.71, 8.33, 4.07], [3.12, 5.36, 8.34], [7.45, 4.25, 8.32], [8.74, 9.37, 9.45], [0.77, 2.5, 3.2], [8.07, 6.27, 0.86], [6.78, 1.25, 9.32], [5.04, 9.03, 4.62], [0.19, 7.94, 1.29], [5.84, 7.13, 9.34], [5.0, 1.6, 6.77]], "Zn": [[6.94, 0.72, 4.01], [1.53, 10.24, 3.63], [9.58, 5.45, 3.74], [1.62, 5.33, 2.28], [6.02, 6.08, 3.08], [4.06, 4.99, 0.66], [3.61, 2.16, 1.31], [0.94, 0.21, 0.42], [9.85, 3.44, 0.84], [4.07, 1.21, 3.9], [7.12, 3.68, 5.13], [9.88, 1.79, 8.83], [9.5, 6.77, 6.94], [3.03, 8.23, 0.02], [1.1, 8.29, 8.44], [2.16, 2.28, 6.3], [3.9, 4.01, 3.88]]}}, "density": {"method": "The volume that VASP's r²SCAN+rVV10 gave after the learned potential's quench.", "known_error": "It was 4% from the measured density (root mean square) in 45 oxide glasses and dense films.", "g_per_cm3": 6.09}, "thermal_conductivity": {"method": "Calculated by the harmonic theory of Allen and Feldman, in r²SCAN+rVV10 without spin, by our plane-wave PAW DFT code. That relaxed the cell's atoms again at its volume, to 0.003 eV/Å, and found its force constants by perturbation theory, at 500 eV and Γ. They were interpolated to 4×4×4 wavevectors, with the long-ranged forces of the Born charges. A mode's diffusivity sums its couplings to the others by the heat flux, and we gave that sum's delta function a Gaussian's standard deviation of 1 meV, which is four spacings of the lower half of the modes. The modes have Bose–Einstein statistics, and the structure is frozen at every temperature. Anharmonicity, the long free paths of sound waves, any electrons' heat and a film's interfaces are left out.", "known_error": "It usually reads low, and it failed its check on films. For about 55 bulk oxide glasses at room temperature, it gave a median 0.8 of the measured value, and 0.65 to 1.1 for eight in ten. About a quarter of those were measured as diffusivities, which we multiplied by our own heat capacities. For 19 oxide and nitride films the median was 0.8 too, but that range was 0.5 to 1.6, and it predicted the changes between one laboratory's films no better than assuming none. In–Zn and In–Ga–Zn oxides read 0.45 to 0.75, and no oxide of Hf or Zr could be checked. Other temperatures are nearly unchecked, and the cold values can be much lower still, as Si₃N₄'s was at 100 K.", "at_300_k_w_per_m_k": 0.857, "along_x_y_and_z_at_300_k_w_per_m_k": [0.822, 0.909, 0.841], "by_temperature_w_per_m_k": {"100 K": 0.483, "150 K": 0.634, "200 K": 0.737, "250 K": 0.808, "300 K": 0.857, "400 K": 0.917, "500 K": 0.95, "600 K": 0.969}}, "dielectric_response": {"method": "Perturbation theory in r²SCAN+rVV10 by our DFT code, on a shifted 2×2×2 mesh, with the ions' part from the harmonic modes at Γ. One soft mode can dominate that part in a cell.", "known_error": "These weren't themselves checked against measurements. In 356 oxide cells both constants were a median 2% above those of a method in VASP, whose static constant erred by about 25% against measured oxides. That one was 1.6 to 1.8 times too high for five of nine films with much La or Zr, and only 0.4 to 0.6 of the four highest measured constants, those of Nb₂O₅, SrTa₂O₆, LaLuO₃ and a bismuth borate.", "electronic_dielectric_constant": 4.23, "static_dielectric_constant": 14.4, "mean_born_charges_e": {"Ga": 3.01, "In": 3.35, "O": -2.06, "Sn": 3.96, "Zn": 2.2}}, "run_times": ["r²SCAN+rVV10 relaxation, perturbation theory with a field and Allen–Feldman sums in our DFT code (100 atoms): 714 s on 16 vCPUs (AMD EPYC)."]}